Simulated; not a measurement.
{"formula": "KZnP", "space_group": "P6_3/mmc", "property": "large polarons", "method": {"name": "r²SCAN, by Fröhlich's model and Feynman's solution of it, from the band masses, the Born charges and the vibrations at Γ", "program": "dft", "known_error": "In our tests on six simple semiconductors and halides, the electrons' coupling lay within 20% of the value that follows from measurements in five (listed by Devreese, arXiv:cond-mat/0004497) and was half of it in CuCl (whose measured phonon we took from memory), and holes, edges of d or f bands and compounds of Pb, Bi or Po weren't tested."}, "notes": ["Masses are in electron masses, at the polar phonons' energy from each band edge, and α is the Fröhlich coupling. The model leaves out short-range forces, which can trap a carrier whatever its α.", "The remaining notes are on the crystal's structure and ground state.", "The gap in r²SCAN is typically 20 to 30% too narrow, by our tests."], "caution": "Some of these results are doubtful; see the notes after them.", "structure": {"cell": {"a": 4.061, "c": 10.148}, "sites": [["K", "2a", 0, 0, 0], ["Zn", "2c", "1/3", "2/3", 0.25], ["P", "2d", "1/3", "2/3", 0.75]], "relaxed_in": "r²SCAN", "starting_structure": "a measured one from the Crystallography Open Database"}, "values": {"electron_frohlich_coupling": null, "electron_polaron_binding_meV": null, "electron_polaron_mass_m_e": null, "hole_frohlich_coupling": 0.863, "hole_polaron_binding_meV": 26, "hole_polaron_mass_m_e": 0.52, "mean_longitudinal_polar_phonon_meV": 30}, "ground_state": {"method": "r²SCAN", "program": "dft", "energy_above_hull_meV_per_atom": 0, "magnetic_order": "none"}, "notes_on_the_results": {"notes": ["ε∞ is 6.86 and ε₀ is 10.3, and 1/ε∞ − 1/ε₀, as a mean over directions, is 0.0523. The longitudinal polar modes that screen most lie between 14 and 46 meV. One mean stands for them only roughly.", "Electrons, at Γ: the conductivity mass is 0.19, and α uses ⟨√m⟩² = 0.19. Summed over the polar modes, α is 0.50, and with a mean phonon of 30 meV the length √(ħ/2mω) is 25.8 Å. The polaron is bound by 15.3 meV, and its mass is 0.21. None of these numbers for the electrons counts as a value, since in r²SCAN another valley at M, or a flat stretch of the band, lies within 0.05 eV of their edge, and the model leaves that out.", "Holes, at Γ: the conductivity mass is 0.43, and α uses ⟨√m⟩² = 0.46, over 2 bands. Summed over the polar modes, α is 0.86, and with a mean phonon of 30 meV the length √(ħ/2mω) is 16.7 Å. The polaron is bound by 25.8 meV, and its mass is 0.52. With the band's anisotropy, the coupling adds to the polaron's mass, to first order, as α = 1.07 would in a round band. By direction and band, the masses run from about 0.088 to 5.3 or more, so one mass stands for them only roughly.", "Each band within 0.12 eV of an edge is calculated out to 0.4 Å⁻¹ from it, and interpolated smoothly between the calculated directions. The conductivity mass is from the carriers' mean squared speed in those bands, by Boltzmann's weights. Their kT is set to two fifths of the phonons' energy, so that a parabolic band's current would be carried at that energy.", "For the coupling and the range of masses, a band is taken as a parabola in each direction, which understates α and the polaron's mass where it flattens further out. Where it doesn't reach the phonons' energy, the parabola is fitted where it comes nearest to that, and is rough. In the coupling, a split-off band counts by its Boltzmann factor at 300 K, or is left out if it's over 0.04 eV away and flat in some direction. A polaron's mass is the conductivity mass times the factor that Feynman's whole solution gives for the ellipsoid that best fits its band.", "With so narrow a calculated gap, ε∞ and a light band's mass can be far off, and the polarons' values with them."]}, "run_times": {"this_property": ["r²SCAN DFPT Γ-point phonons, permittivity and Born charges with their ground state (6 atoms, 192 k-points, 1,350-point k-mesh for the density and further k-points of its own for the field's response): 76 s on 16 vCPUs (Intel Xeon).", "r²SCAN single point with band energies, 4 runs (6 atoms, 108 k-points): from 6 s (bands at 5 k-points) to 9 s (bands at 42 k-points) on 4 vCPUs (Intel Xeon), summing to 28 s.", "r²SCAN single point with band energies (6 atoms, 108 k-points, bands at 169 k-points): 17 s on 4 vCPUs (Intel Xeon).", "Together these used 23 vCPU-minutes."]}}